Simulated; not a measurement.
{"formula": "Sr4As2Te", "space_group": "Fd-3m", "property": "orbital make-up of the electronic states", "method": {"name": "r²SCAN+rVV10, with Löwdin's projections of the states", "program": "our DFT code", "known_error": "In our tests on 61 crystals, our DFT code and VASP agreed within 0.05 eV on a centre and 1 point on a share nine times in ten, but another choice of orbitals often changes a share by 10 to 60% of itself, and typically moves a centre by 0.1 eV, or by 0.3 for an early metal's d and 0.7 for a metal's p."}, "notes": ["Our DFT code projects the states on free atoms' orbitals, made orthogonal by Löwdin's method, and our own script averages over energy, so counts and shares are approximate.", "A shell's centre is the mean energy of the middle 80% of its filled states, over all its element's atoms, and its marks are the means around their 10% and 90% points. Its count includes its share of the bonds, so a formally empty shell has one too.", "Energies are from the valence-band top, and states are counted down to −17 eV. A shell may have gaps between its marks, so its centre is a mean and needn't be a level. Weight in a distant band can pull a mark far out, and the centre too.", "The shares of the highest filled and the lowest empty state are means over any states that are degenerate with them. Those within 0.3 eV can differ, since a flatter band nearby can outweigh that state.", "The empty d shell of Sr is projected on for the shares, and not for the counts.", "The d shell of Sr is wide enough to take in part of the neighbours' states, so its weight in the filled states can be too high.", "These states are calculated without spin–orbit coupling, which would split Te 5p.", "The remaining notes are on the crystal's structure and ground state.", "The gap in r²SCAN+rVV10 is typically 20 to 30% too narrow, by our tests."], "caution": "Some of these results are doubtful; see the notes after them.", "values": {"filled_shells": {"As 4s": {"electrons_per_atom": 1.8, "centre_eV": -8.64, "lower_mark_eV": -8.8, "upper_mark_eV": -8.6}, "As 4p": {"electrons_per_atom": 5.0, "centre_eV": -0.51, "lower_mark_eV": -1.3, "upper_mark_eV": -0.1}, "Te 5s": {"electrons_per_atom": 1.8, "centre_eV": -9.9, "lower_mark_eV": -9.9, "upper_mark_eV": -9.9}, "Te 5p": {"electrons_per_atom": 5.4, "centre_eV": -1.49, "lower_mark_eV": -1.8, "upper_mark_eV": -0.8}}, "shares_within_0.3_eV_of_the_valence_band_top_percent": {"As 4p": 73, "Sr 4d": 24, "Te 5p": 1, "the rest": 2}, "shares_within_0.3_eV_of_the_conduction_band_bottom_percent": {"Sr 4d": 41, "As 4s": 11, "As 4p": 2, "Te 5p": 1, "Te 5s": 1, "the rest": 45}, "shares_of_the_highest_filled_state_percent": {"As 4p": 77, "Sr 4d": 22, "the rest": 2}, "shares_of_the_lowest_empty_state_percent": {"Sr 4d": 27, "As 4s": 16, "Te 5s": 1, "the rest": 56}}, "structure": {"origin_choice": 2, "cell": {"a": 13.2}, "sites": [["Sr", "32e", 0.2333, 0.2333, 0.2333], ["As", "16c", 0, 0, 0], ["Te", "8b", 0.375, 0.375, 0.375]], "relaxed_in": "r²SCAN+rVV10", "starting_structure": "a calculated one from the Alexandria database"}, "ground_state": {"method": "r²SCAN+rVV10", "program": "our DFT code", "energy_above_hull_meV_per_atom": 102, "magnetic_order": "none"}, "notes_on_the_results": {"notes": ["The rest of the states lies in shells that aren't named, such as most elements' outer s, or in no orbital, as between the atoms. At the conduction-band bottom it is so large that the named shells are a poor description. Most metals' empty p shells aren't projected on, so their neighbours' counts and shares take in part of that weight.", "The remaining notes are on the crystal's structure and ground state.", "The crystal's relaxation began in space group I4_1/amd with 14 atoms in the primitive cell, and ended within 0.03 Å of the higher symmetry of space group Fd-3m."]}, "run_times": {"this_property": ["Our DFT code, r²SCAN+rVV10 single point with density of states, 2 runs (14 atoms, 4×4×4 k-mesh, 9×9×9 k-mesh for the density of states): 41 to 46 s each on 16 vCPUs (AMD EPYC).", "Of these, the runs added for the analysis of the shells (methods run: r²SCAN+rVV10) used 11 vCPU-minutes.", "Of these, the runs added for the analysis of the band edges (methods run: r²SCAN+rVV10) used 12 vCPU-minutes.", "A calculation may also rest on runs that weren't added for it."]}}